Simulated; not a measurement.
{"material": "Pnma SrZrO₃(010) on Fm-3m Ir(100)", "what": "A dielectric film's permittivity, and the inverse capacitance of its ideal interface, calculated in r²SCAN+rVV10", "check_against_measurements": "The interface capacitance from this method failed its check against measurements, so it is only an ideal, abrupt interface's and shouldn't be taken for a real device's. On six measured capacitors it did worse than guessing, being about 60 m²/F too low for two of amorphous Al₂O₃, for which sapphire stood in, and from 7 too low to 9 too high for the others. The permittivities were far better than guessing, but also missed the bars that were set beforehand: the static one through a few crystals with soft modes, and the electronic one narrowly.", "cell": {"method": "Both lattices are from r²SCAN+rVV10 in VASP, and the electrode is strained to fit the film. This is the pair's smallest fit, whose faces needn't be those that would grow. The learned potential PET-MAD, with D3's dispersion, relaxed 32 placings and chose the endings and how the two lie. r²SCAN+rVV10 in our DFT code then relaxed the stack to 0.01 eV/Å, within any symmetry that it nearly had, and with the electrode's last 3 Å held where that potential left it. The DFT runs have no spin. It wasn't searched for unstable modes, and nothing tests whether the two would react.", "film": {"bulk_lattice_lengths_A": [5.826, 8.203, 5.782], "atoms": 70, "thickness_between_outer_atoms_A": 26.9, "plane_at_the_interface_before_relaxing": "2 Zr and 2 O"}, "electrode": {"bulk_lattice_lengths_A": [3.833, 3.833, 3.833], "atoms": 25, "thickness_between_outer_atoms_A": 8.0, "plane_at_the_interface_before_relaxing": "5 Ir", "strain_in_the_plane": "−3.9% and −4.6%"}, "shortest_distance_across": "2.07 Å, from the electrode's Ir to the film's O"}, "definitions": "The permittivity is along the film's normal. For a film of thickness t, 1/C per area is t/(ε ε₀) plus this one interface's inverse capacitance, and a capacitor's other interface adds its own. t counts from where the film would begin if all its atoms had the density of its middle, and each Å by which that plane is moved into the film adds 11.29/ε m²/F. A negative value only means that the film acts thinner than t. The added oxide thickness is the same quantity in Å of SiO₂. The electrode's imperfect screening is included. A small part of that, the Fermi level's rise within its bands, was worked out from its levels outside the program. Here t counts from 1.09 Å above the electrode's highest atom. Our DFT code's own output counts t from the input's dielectric_boundary, midway between the two sides, and lacks that small part, so it prints another value.", "with_relaxed_ions": {"method": "r²SCAN+rVV10, on 5×5 k-points with 0.15 eV of Gaussian smearing. A charged sheet over the film draws in 3×10¹² electrons per cm², and the values come from a straight line through the potential's change in the film. The ions relax in its field, at 0 K, with the film free along its normal and in shear but clamped in its plane. Constant forces cancel those that the first relaxation left.", "program": "Our DFT code (PAW, 500 eV)", "known_error": "The permittivity was a median of 4% from measurements at room temperature, on 39 crystals, but four of the five measured above 30 came out 18 to 110% too high. The inverse capacitance failed its check, and in trials on about 40 stacks a thicker film, a tighter relaxation or an electrode's finer k-mesh moved it by up to 0.8 m²/F, but for one that then fell into another structure.", "warnings": ["Some of these results are doubtful; see the notes after them."], "errors_from_the_lines_bend_and_any_leak_alone": {"permittivity": 0.4, "inverse_capacitance_m2_per_F": 0.05}, "static_permittivity": 34.5, "inverse_interface_capacitance_m2_per_F": 0.5, "added_oxide_thickness_A": 0.2, "notes_on_the_results": {"warnings": ["The gate stack's results may be inaccurate because the permittivity varies by 1.1% near the middle of the film. Use a thicker film of one material.", "So high a permittivity rests on a soft mode, and is very sensitive to the lattice and the temperature."]}}, "with_frozen_ions": {"method": "r²SCAN+rVV10, on 5×5 k-points with 0.15 eV of Gaussian smearing. A charged sheet over the film draws in 3×10¹² electrons per cm², and the values come from a straight line through the potential's change in the film. The ions are frozen.", "program": "Our DFT code (PAW, 500 eV)", "known_error": "The permittivity was 5% too high on average, against 36 measured crystals. This inverse capacitance wasn't compared with measurements. A k-mesh twice as fine moved it by up to 0.3 m²/F on ten electrodes. VASP repeated it within 0.5 on five of the six stacks that had a value in both codes.", "errors_from_the_lines_bend_and_any_leak_alone": {"permittivity": 0.007, "inverse_capacitance_m2_per_F": 0.07}, "electronic_permittivity": 4.25, "inverse_interface_capacitance_m2_per_F": -1.7, "added_oxide_thickness_A": -0.6}, "bulk_crystal": {"method": "The dielectric response of the film's bulk crystal in r²SCAN+rVV10, along the film's normal, at 0 K and in a fixed cell", "program": "our DFT code", "known_error": "Against measurements, the electronic value was 5% too high on average (41 crystals). The static one was a median of 5% off (43), but up to 60% too high where a mode is soft, and over three times too high in rutile.", "pressure_at_this_lattice_GPa": -0.5, "static_permittivity": 36.0, "electronic_permittivity": 4.25}, "structure": {"about": "As relaxed above. The first 70 atoms are the film's.", "cell_in_the_plane_A": [[5.782, 0.0], [0.0, 5.826]], "symbols": "Sr Sr O O O O Zr Zr O O Sr Sr O O O O Zr Zr O O Sr Sr O O O O Zr Zr O O Sr Sr O O O O Zr Zr O O Sr Sr O O O O Zr Zr O O Sr Sr O O O O Zr Zr O O Sr Sr O O O O Zr Zr O O Ir Ir Ir Ir Ir Ir Ir Ir Ir Ir Ir Ir Ir Ir Ir Ir Ir Ir Ir Ir Ir Ir Ir Ir Ir", "positions_A": "3.03 0.29 42.77; 5.69 3.21 42.77; 3.29 2.80 42.93; 5.43 5.71 42.93; 1.18 1.81 41.17; 1.76 4.72 41.17; 0.04 0.08 40.93; 2.90 2.99 40.93; 4.64 4.14 40.63; 4.08 1.23 40.63; 2.94 5.70 38.82; 5.78 2.79 38.82; 2.51 3.08 38.84; 0.43 0.16 38.84; 4.15 1.30 37.10; 4.58 4.21 37.10; 2.92 2.97 36.79; 0.02 0.05 36.79; 1.69 4.64 36.48; 1.26 1.73 36.48; 2.88 0.23 34.74; 0.06 3.15 34.74; 3.35 2.86 34.74; 5.38 5.77 34.74; 1.26 1.72 33.02; 1.68 4.63 33.02; 0.03 0.05 32.70; 2.92 2.97 32.70; 4.57 4.21 32.37; 4.15 1.30 32.37; 2.95 5.70 30.65; 5.77 2.79 30.65; 2.48 3.08 30.65; 0.46 0.16 30.65; 4.15 1.30 28.93; 4.57 4.22 28.93; 2.92 2.97 28.61; 0.03 0.05 28.60; 1.68 4.63 28.28; 1.26 1.72 28.28; 2.88 0.23 26.56; 0.06 3.15 26.56; 3.35 2.86 26.56; 5.37 5.77 26.56; 1.26 1.72 24.84; 1.68 4.63 24.84; 0.02 0.05 24.51; 2.92 2.97 24.52; 4.57 4.21 24.19; 4.15 1.30 24.19; 2.95 5.70 22.47; 5.77 2.79 22.47; 2.49 3.07 22.47; 0.45 0.16 22.47; 4.16 1.31 20.76; 4.56 4.23 20.75; 2.91 2.97 20.43; 5.80 0.06 20.42; 1.66 4.61 20.11; 1.28 1.71 20.12; 2.87 0.22 18.39; 0.05 3.16 18.41; 3.40 2.84 18.37; 5.34 5.77 18.36; 1.30 1.64 16.89; 1.60 4.53 16.89; 0.07 0.08 16.34; 2.81 2.98 16.41; 4.66 4.09 16.06; 3.99 1.10 16.06; 1.47 5.42 6.00; 0.89 3.67 7.92; 1.47 5.41 9.92; 0.86 3.68 11.90; 1.47 5.41 13.80; 2.63 3.08 6.00; 2.05 1.34 7.92; 2.62 3.09 9.92; 2.05 1.32 11.91; 2.60 3.10 13.71; 4.94 4.25 6.00; 4.36 2.50 7.92; 4.93 4.25 9.91; 4.37 2.50 11.92; 4.92 4.21 14.02; 0.31 1.92 6.00; 5.51 0.17 7.92; 0.32 1.92 9.91; 5.50 0.17 11.95; 0.34 1.91 13.79; 3.78 0.75 6.00; 3.20 4.83 7.92; 3.78 0.76 9.92; 3.23 4.85 11.92; 3.77 0.82 14.01"}, "run_times": ["structure search with the learned potential PET-MAD and D3 (95 atoms): 148 s on 16 vCPUs (AMD EPYC).", "r²SCAN+rVV10 relaxation of the stack in our DFT code (95 atoms): 1,149 s on 16 vCPUs (AMD EPYC).", "r²SCAN+rVV10 gating of the stack with frozen ions in our DFT code (95 atoms): 672 s on 16 vCPUs (AMD EPYC).", "r²SCAN+rVV10 gating of the stack with relaxed ions in our DFT code (95 atoms): 1,638 s on 32 vCPUs (AMD EPYC).", "r²SCAN+rVV10 dielectric response of the bulk crystal in our DFT code (20 atoms): 129 s on 16 vCPUs (AMD EPYC)."]}